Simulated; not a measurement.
{"formula": "Pd3Au2In2", "space_group": "R-3m", "property": "plasma frequency and Fermi velocity", "method": {"name": "r²SCAN", "program": "The DFT code and BoltzTraP2 26.3.1", "known_error": "In our tests on 28 metals, its plasma frequencies missed the measured ones by 13% in the median and were mostly too high, most of all in the magnets Fe and FeSn, at 1.7 and 2.6 times the measured."}, "notes": ["BoltzTraP2 interpolated the bands from 512 irreducible k-points. The sums over the Fermi surface are at 300 K, without spin–orbit coupling. The plasma frequency is Drude's, unscreened. All electrons are taken to have one mean free path λ, which isn't calculated. Correlations that make electrons heavier are left out."], "values": {"plasma_frequency_eV": 6.64, "rms_fermi_velocity_1e5_m_per_s": 9.61, "resistivity_times_mean_free_path_1e-16_ohm_m2": 11.1, "lowest_plasma_frequency_eV": 5.79, "highest_plasma_frequency_eV": 7.02, "resistivity_times_mean_free_path_along_best_axis_1e-16_ohm_m2": 10.2, "resistivity_times_mean_free_path_along_worst_axis_1e-16_ohm_m2": 13.4}, "structure": {"cell": {"a": 4.558, "c": 20.421}, "sites": [["Pd", "3a", 0, 0, 0], ["Pd", "6c", 0, 0, 0.2742], ["Au", "6c", 0, 0, 0.1363], ["In", "6c", 0, 0, 0.409]], "relaxed_in": "r²SCAN", "starting_structure": "a calculated one from the Alexandria database"}, "ground_state": {"method": "r²SCAN", "program": "dft", "energy_above_hull_meV_per_atom": 67, "magnetic_order": "none"}, "notes_on_the_results": {"notes": ["The plasma frequency is 7.02 eV in the ab plane and 5.79 along c, with a root mean square of 6.64. On their own k-mesh, these sums have 0.32 states per eV and atom at the Fermi level.", "The resistivity times λ is 10.2 × 10⁻¹⁶ Ω m² in the ab plane and 13.4 along c, with a harmonic mean of 11.1."]}, "run_times": {"this_property": ["r²SCAN single point with band energies, 2 runs (7 atoms, 392 k-points): 15 s (bands at 80 k-points) and 23 s (bands at 213 k-points) on 4 vCPUs (AMD EPYC).", "r²SCAN single point with band energies, 3 runs (7 atoms, 392 k-points): from 14 s to 18 s (both of those: bands at 320 k-points) on 16 vCPUs, summing to 49 s.", "BoltzTraP2, band interpolation and Boltzmann transport, 3 runs (7 atoms, 5 bands): from 10 s (213 irreducible k-points) to 14 s (80 irreducible k-points) on 4 vCPUs (AMD EPYC), summing to 36 s.", "Together these used 18 vCPU-minutes."]}}